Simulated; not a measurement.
{"material": "amorphous SiO₂/largely crystalline HfO₂ with an oxide layer of 50% Gd and 50% Y", "family": "dipole layers between amorphous silica and largely crystalline hafnia", "design": {"dopant": "Y", "codopant": "Gd", "share": 50}, "added_cations_1e14_per_cm2": {"Gd": 3.63, "Y": 3.63}, "method": "Learned potentials made this structure. NEP89 quenched the two films, and PET-MAD relaxed them, and then, with every mass set to 25 u, melted the middle of the stack at 5000 K, held it at 3200 K for 4.5 ps, cooled it to 1400 K in 9 ps and then to 100 K, and relaxed it. r²SCAN in VASP at 420 eV (PAW, Γ point, dipole correction) then relaxed it for up to 12 steps, towards 0.12 eV/Å. Atoms tagged 0 stayed where the potentials put them, and those tagged 2 moved as one body. A threshold shift is the vacuum step of a blank, which is the same stack with a layer of HfO₂, less this stack's. The learned potential is poor for open 4f shells, so it melted Y in place of Gd, and only the DFT relaxation tells the two apart. There Gd is trivalent, with its 4f electrons held in the core, so their levels are left out of the gap. Our DFT code has no PAW file of Eu, Gd or Yb with 4f in the core, so VASP calculated these cells. The undoped ones are our DFT code's.", "check_against_measurements": "This method missed its check: for six elements, differences between mean shifts were 0.32 V off, where 0.25 was allowed and predicting no change gives 0.44. That supports a large change's direction, and not its size. The other quantities are unchecked. Measured with Gd alone, in other stacks: about −0.35 V from a cap of unknown dose, though +0.11 V without the gate's silicon overlayer (Caraveo-Frescas et al., Applied Physics Letters, 2012). Measured with Y alone, in other stacks: −0.14 V for 0.1 nm of its oxide, and −0.22 V for 0.7 nm (Zheng et al., IEEE Transactions on Electron Devices, 2022).", "limits": "There is no silicon channel, gate metal or fixed charge, and the layer was put at the interface by hand. The potentials have no explicit long-range electrostatics. PET-MAD's energies favour large dipoles more than r²SCAN's do, so it probably exaggerates differences between layers. The slab's free faces can set its gap. The melt's height is fixed by an assumed volume for each oxide, which the added thickness mostly repeats.", "note": "This is one small glass. Its step scatters from glass to glass by 0.6 to 1.2 V, depending on the layer, so only the mean of many is a prediction. A state's shares are of its weight inside VASP's PAW spheres, and another division would give other shares.", "zero_of_the_shifts": "The blank only adds HfO₂ to HfO₂, which should shift nothing, yet its vacuum step lies 0.26 ± 0.05 V from that of the stack with no layer, for an unknown cause. So the zero of these shifts is unsure by about that much, and those from the blank were mostly more negative than the measured ones.", "threshold_shift_of_all_cells_V": {"mean": -0.5, "standard_error": 0.072, "cells": 128, "mean_from_the_stack_with_no_layer": -0.236}, "r2SCAN": {"vacuum_step_hafnia_less_silica_eV": -1.948, "slab_gap_eV": 4.099, "highest_filled_state_shares": {"O": 0.95, "Si": 0.01, "Hf": 0.0, "Y": 0.04, "Gd": 0.0}, "lowest_empty_state_shares": {"O": 0.15, "Si": 0.0, "Hf": 0.85, "Y": 0.0, "Gd": 0.0}, "threshold_shift_V": 0.36, "largest_force_left_eV_per_angstrom": 0.25, "dopants": {"Gd": {"effective_coordination_number": 5.7, "oxygen_bond_angstrom": 2.287, "share_of_its_oxygens_on_Si": 0.33, "share_of_its_oxygens_on_Hf": 0.62}, "Y": {"effective_coordination_number": 4.91, "oxygen_bond_angstrom": 2.239, "share_of_its_oxygens_on_Si": 0.35, "share_of_its_oxygens_on_Hf": 0.59}}, "Si_O_Si_bridges": 43, "oxygens_on_one_Si": 10, "O_O_bonds": 0}, "structure_from_the_learned_potentials": {"cell_angstrom": [10.5, 10.5, 29.0], "elements": "O Si O O Si O O O O O O O Si Si O O Si Si O O Si O O O O O O Si Si O Si Si O Si Si Si O Si O O O Si Si O O O O O Si Si O O Si Si O O O O O O Si O O O O Si O O O O Si O O O O Hf O O Hf O O O O O O O Hf O O O O O O Hf O O O O Hf O O O Hf Hf O O Hf Hf O O O O O O O O Hf O Hf O Hf Hf O Hf O Hf O Hf O Hf Hf O Hf O O Hf O Hf Hf O O Hf O Hf O O Y O Gd O O Gd O O Y O O O O Y O Y Gd Gd", "tags": "11101010001001110000010010011111101100010101111100010010000101001011001012222211221111222121212211221211112221111112122212222121211121212221121111111111111111111111", "positions_angstrom": [[3.117, 5.564, 10.195], [9.872, 7.743, 14.08], [0.017, 1.68, 10.248], [10.174, 3.996, 5.122], [5.097, 2.353, 11.347], [6.128, 1.006, 5.6], [5.828, 1.464, 10.211], [4.032, 7.667, 8.223], [0.287, 7.834, 7.438], [8.171, 8.088, 7.787], [5.963, 3.397, 12.258], [9.475, 1.37, 5.513], [5.433, 10.312, 6.494], [3.206, 4.124, 9.443], [9.561, 8.619, 9.844], [9.603, 8.104, 12.487], [9.619, 8.668, 8.188], [2.504, 10.096, 6.756], [2.319, 4.42, 5.5], [2.261, 8.677, 5.954], [0.765, 8.012, 5.894], [6.731, 6.99, 9.771], [1.303, 0.606, 6.383], [10.314, 9.224, 5.283], [9.118, 0.009, 11.653], [5.412, 8.695, 6.177], [7.575, 3.194, 5.424], [3.32, 6.749, 11.296], [4.652, 1.086, 14.114], [4.202, 3.297, 10.402], [5.942, 8.065, 10.701], [8.986, 1.371, 10.692], [10.076, 4.232, 9.754], [4.936, 7.294, 6.919], [6.162, 3.691, 13.836], [0.628, 3.177, 10.411], [6.409, 2.52, 7.726], [6.594, 1.3, 8.787], [6.242, 6.45, 7.366], [1.886, 3.216, 9.414], [8.523, 5.543, 8.346], [8.87, 8.929, 11.312], [10.264, 0.127, 6.167], [8.112, 1.125, 9.344], [0.983, 3.636, 11.879], [2.667, 8.053, 10.486], [7.678, 3.428, 14.403], [5.665, 10.41, 14.522], [9.132, 2.937, 5.83], [0.816, 5.0, 5.754], [6.099, 10.469, 7.977], [4.905, 7.167, 11.609], [6.217, 2.586, 6.101], [9.75, 4.507, 8.22], [2.739, 6.352, 12.765], [9.269, 3.171, 7.435], [0.504, 5.069, 7.352], [4.152, 6.164, 6.043], [0.719, 6.55, 5.19], [4.93, 9.169, 10.004], [3.755, 4.588, 6.273], [2.609, 4.578, 15.131], [2.544, 9.824, 8.348], [3.454, 4.271, 7.837], [3.662, 7.809, 16.189], [7.463, 6.754, 8.359], [4.44, 1.344, 12.476], [8.525, 2.429, 11.786], [3.888, 0.28, 6.353], [4.923, 3.544, 5.775], [3.487, 8.774, 9.269], [9.679, 10.195, 7.63], [1.438, 4.288, 19.956], [2.732, 2.479, 21.858], [0.006, 2.471, 22.053], [4.136, 7.72, 22.348], [2.764, 0.722, 23.809], [8.016, 0.723, 23.809], [7.751, 2.824, 16.504], [6.565, 0.664, 20.079], [10.5, 5.967, 22.057], [8.01, 4.222, 23.824], [1.174, 6.176, 18.163], [6.403, 4.457, 16.794], [5.221, 2.579, 14.65], [1.208, 9.198, 18.047], [9.383, 4.218, 22.348], [2.76, 4.219, 23.818], [0.325, 0.716, 23.868], [0.788, 0.628, 16.368], [2.723, 5.965, 21.861], [6.59, 7.624, 19.416], [7.973, 5.965, 21.863], [7.767, 6.034, 19.786], [7.983, 2.481, 21.863], [0.006, 9.466, 22.049], [6.338, 7.454, 16.468], [3.854, 7.79, 20.023], [1.474, 2.47, 23.44], [8.013, 7.718, 23.814], [1.314, 7.736, 20.156], [5.571, 7.725, 23.878], [4.959, 7.858, 17.85], [0.02, 0.677, 18.188], [4.194, 5.91, 18.195], [9.075, 4.18, 20.165], [4.136, 4.222, 22.348], [6.725, 2.473, 23.445], [5.252, 9.47, 22.056], [1.206, 2.614, 17.982], [9.101, 0.715, 20.187], [8.942, 6.283, 18.171], [9.07, 7.773, 20.258], [3.925, 4.172, 20.151], [8.221, 1.065, 15.589], [0.321, 7.719, 23.873], [5.159, 4.11, 18.349], [5.576, 0.722, 23.87], [9.388, 7.716, 22.345], [5.569, 4.222, 23.877], [7.726, 9.46, 19.666], [4.142, 0.724, 22.344], [2.761, 7.718, 23.815], [6.72, 5.971, 23.448], [5.257, 2.474, 22.055], [7.84, 2.365, 19.789], [5.249, 5.973, 22.062], [2.511, 9.424, 19.738], [2.73, 9.469, 21.86], [2.582, 5.997, 19.695], [10.435, 7.722, 18.679], [3.89, 2.441, 18.129], [1.472, 9.466, 23.44], [9.144, 9.467, 18.194], [7.982, 9.469, 21.861], [2.445, 2.57, 19.699], [0.318, 4.217, 23.874], [9.393, 0.718, 22.343], [6.723, 9.47, 23.442], [3.853, 0.722, 20.232], [0.41, 2.885, 14.486], [1.469, 5.966, 23.444], [0.728, 8.406, 14.656], [5.112, 0.737, 18.659], [6.623, 4.341, 19.672], [9.092, 4.244, 16.472], [3.948, 6.18, 14.734], [3.808, 9.697, 18.097], [7.821, 5.936, 15.661], [9.824, 6.112, 14.226], [6.46, 2.249, 18.109], [10.344, 4.35, 18.314], [9.036, 2.225, 18.122], [8.544, 8.138, 14.962], [9.226, 1.872, 13.72], [5.873, 5.243, 14.22], [3.233, 0.82, 14.912], [1.372, 0.718, 19.708], [6.358, 9.751, 17.935], [2.003, 2.478, 15.851], [7.228, 8.768, 11.425], [2.141, 9.429, 15.925], [1.011, 4.827, 13.596], [7.181, 9.584, 15.816]]}, "structure_after_r2SCAN": {"cell_angstrom": [10.5, 10.5, 29.0], "elements": "O Si O O Si O O O O O O O Si Si O O Si Si O O Si O O O O O O Si Si O Si Si O Si Si Si O Si O O O Si Si O O O O O Si Si O O Si Si O O O O O O Si O O O O Si O O O O Si O O O O Hf O O Hf O O O O O O O Hf O O O O O O Hf O O O O Hf O O O Hf Hf O O Hf Hf O O O O O O O O Hf O Hf O Hf Hf O Hf O Hf O Hf O Hf Hf O Hf O O Hf O Hf Hf O O Hf O Hf O O Y O Gd O O Gd O O Y O O O O Y O Y Gd Gd", "tags": "11101010001001110000010010011111101100010101111100010010000101001011001012222211221111222121212211221211112221111112122212222121211121212221121111111111111111111111", "positions_angstrom": [[3.226, 5.545, 10.283], [9.614, 7.899, 13.941], [0.006, 1.722, 10.258], [10.174, 3.996, 5.122], [4.994, 2.338, 11.128], [6.128, 1.006, 5.6], [5.823, 1.346, 10.198], [4.032, 7.667, 8.223], [0.287, 7.834, 7.438], [8.171, 8.088, 7.787], [5.851, 3.488, 11.877], [9.475, 1.37, 5.513], [5.433, 10.312, 6.494], [3.151, 4.18, 9.405], [9.584, 8.613, 9.812], [9.509, 8.0, 12.312], [9.619, 8.668, 8.188], [2.504, 10.096, 6.756], [2.319, 4.42, 5.5], [2.261, 8.677, 5.954], [0.765, 8.012, 5.894], [6.733, 7.024, 9.767], [1.303, 0.606, 6.383], [10.314, 9.224, 5.283], [9.155, -0.001, 11.601], [5.412, 8.695, 6.177], [7.575, 3.194, 5.424], [3.354, 6.816, 11.301], [4.428, 1.333, 13.907], [4.139, 3.132, 10.071], [5.928, 8.132, 10.643], [8.98, 1.36, 10.676], [9.972, 4.264, 9.79], [4.936, 7.294, 6.919], [6.018, 3.949, 13.385], [0.527, 3.24, 10.484], [6.409, 2.52, 7.726], [6.594, 1.3, 8.787], [6.242, 6.45, 7.366], [1.764, 3.411, 9.486], [8.523, 5.543, 8.346], [8.835, 8.962, 11.216], [10.264, 0.127, 6.167], [8.116, 1.132, 9.323], [0.779, 3.623, 12.013], [2.642, 8.054, 10.454], [7.505, 3.793, 14.023], [5.312, 10.589, 14.355], [9.132, 2.937, 5.83], [0.816, 5.0, 5.754], [6.099, 10.469, 7.977], [4.916, 7.262, 11.581], [6.217, 2.586, 6.101], [9.75, 4.507, 8.22], [2.726, 6.508, 12.76], [9.269, 3.171, 7.435], [0.504, 5.069, 7.352], [4.152, 6.164, 6.043], [0.719, 6.55, 5.19], [4.893, 9.218, 9.966], [3.755, 4.588, 6.273], [2.504, 4.791, 15.036], [2.544, 9.824, 8.348], [3.454, 4.271, 7.837], [3.234, 8.169, 15.851], [7.463, 6.754, 8.359], [4.212, 1.505, 12.294], [8.448, 2.418, 11.738], [3.888, 0.28, 6.353], [4.923, 3.544, 5.775], [3.469, 8.781, 9.249], [9.679, 10.195, 7.63], [0.94, 4.671, 19.41], [2.2, 2.845, 21.306], [-0.525, 2.837, 21.501], [3.605, 8.086, 21.796], [2.233, 1.088, 23.257], [7.484, 1.089, 23.257], [7.038, 3.048, 15.988], [6.044, 1.046, 19.562], [9.968, 6.333, 21.505], [7.478, 4.588, 23.272], [0.665, 6.567, 17.617], [5.546, 4.788, 16.164], [5.212, 2.783, 14.351], [0.636, 9.614, 17.561], [8.851, 4.584, 21.796], [2.228, 4.585, 23.266], [-0.206, 1.082, 23.316], [0.303, 1.0, 15.815], [2.192, 6.331, 21.309], [6.095, 7.972, 18.98], [7.442, 6.331, 21.311], [7.282, 6.392, 19.235], [7.451, 2.847, 21.31], [-0.525, 9.832, 21.497], [5.796, 7.66, 16.061], [3.34, 8.18, 19.481], [0.942, 2.836, 22.888], [7.481, 8.084, 23.262], [0.8, 8.091, 19.606], [5.04, 8.091, 23.326], [4.449, 8.25, 17.464], [-0.499, 1.034, 17.639], [3.654, 6.27, 17.716], [8.564, 4.533, 19.612], [3.604, 4.588, 21.796], [6.193, 2.839, 22.893], [4.721, 9.836, 21.504], [0.608, 2.877, 17.594], [8.571, 1.049, 19.672], [8.433, 6.711, 17.621], [8.585, 8.148, 19.717], [3.403, 4.504, 19.643], [7.796, 1.376, 15.204], [-0.21, 8.085, 23.321], [4.574, 4.458, 17.844], [5.044, 1.088, 23.318], [8.856, 8.082, 21.793], [5.037, 4.588, 23.325], [7.208, 9.831, 19.176], [3.61, 1.09, 21.792], [2.229, 8.084, 23.263], [6.188, 6.337, 22.896], [4.726, 2.84, 21.503], [7.321, 2.734, 19.239], [4.718, 6.339, 21.51], [1.936, 9.802, 19.228], [2.199, 9.835, 21.308], [2.039, 6.368, 19.152], [9.913, 8.094, 18.123], [3.28, 2.772, 17.616], [0.941, 9.832, 22.888], [8.538, 9.816, 17.613], [7.451, 9.835, 21.309], [1.886, 2.915, 19.227], [-0.213, 4.583, 23.322], [8.861, 1.084, 21.791], [6.191, 9.836, 22.89], [3.318, 1.101, 19.72], [0.066, 3.556, 14.678], [0.937, 6.332, 22.892], [0.402, 8.661, 14.491], [4.565, 1.087, 18.18], [6.125, 4.738, 19.047], [8.202, 4.54, 16.3], [3.952, 6.332, 14.811], [3.229, 10.107, 17.605], [7.37, 6.202, 15.188], [9.605, 6.303, 14.27], [5.837, 2.62, 17.629], [9.844, 4.714, 17.703], [8.428, 2.436, 17.594], [8.208, 8.363, 14.623], [9.237, 2.229, 13.701], [5.665, 5.499, 13.641], [2.992, 1.212, 14.687], [0.828, 1.052, 19.23], [5.777, 10.041, 17.545], [1.79, 2.819, 15.683], [7.194, 8.889, 11.326], [1.82, 9.8, 15.555], [0.903, 5.209, 13.492], [6.912, 9.818, 15.556]]}, "run_times": ["melt and quench of 2 cells with the learned potential PET-MAD, 64 runs (164 atoms): 1,919 to 4,267 s each on 4 vCPUs (AMD EPYC, Intel Xeon).", "r²SCAN relaxation in VASP, 128 runs (164 atoms): 941 to 3,904 s each on 16 vCPUs (AMD EPYC, Intel Xeon).", "HSE06 single point in VASP, 4 runs (164 atoms): 1,253 to 2,311 s each on 16 vCPUs (AMD EPYC, Intel Xeon)."]}